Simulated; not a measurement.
{"property": "capture of carriers at a defect's level", "host": "4H-SiC", "formula": "SiC", "space_group": "P6_3mc", "defect": "F on a site of C next to Ge on a site of Si", "symbol": "F_C–Ge_Si", "level": "(+2/+1)", "lies_on": "the hexagonal site of Si and the quasi-cubic site of C", "series": ["Capture at the levels of F_C–Ge_Si in 4H-SiC", "Capture at the (+2/+1) level of F_C in 4H-SiC, alone and with a neighbouring defect", "Capture at the (+2/+1) level of Ge_Si in 4H-SiC, alone and with a neighbouring defect"], "method": "Every value is calculated by DFT, and not measured, in our plane-wave PAW DFT code. Each is under its method's name: the screened hybrid HSE06; DD-r²SCAN, which is r²SCAN with a share of 1/ε∞ = 0.151 of unscreened exact exchange; the middle-range hybrid HISS; or plain r²SCAN, whose gap is too narrow. The cell has 160 sites, on r²SCAN's lattice, with a shifted 2×2×2 k-mesh and smooth cutoffs centred on 510 eV (HSE06 and HISS) and 570 eV (DD-r²SCAN and r²SCAN). Each charge's start came from a search of many sites, shapes and spins in r²SCAN and HSE06, on an earlier build. HSE06 relaxed those starts. To find two states that a downhill path joins, one charge's structure is then given the other charge and relaxed. Each method relaxed both states at those spins, and followed each along the line through the minima, with closed shells kept unpolarised. Lower electronic states were searched for at both minima's structures, and not at the other points. The points take a looser SCF tolerance than the default, which moved a test's energy by under 0.2 meV. Where the carrier leaves its orbital on the defect, the difference of the two curves is extended as a straight line. Levels have Kumagai and Oba's correction (Phys. Rev. B 89, 195205), and count from that method's own band edges. The ions beyond the cell are added, as a second vibration that a point charge displaces, to the relaxation energies, Huang–Rhys factors, light, barriers and cross-sections. Cross-sections follow Alkauskas, Yan and Van de Walle (Phys. Rev. B 90, 075202), on each method's anharmonic curves. All take HSE06's electron–phonon coupling with the bands within 26 meV of the edge, uncorrected for the cell's charge, and a point charge's Sommerfeld factor at HSE06's harmonic mean mass. That analysis is by our own code. There is no spin–orbit coupling, dispersion term, vibrational entropy or narrowing of the gap by vibrations.", "lab_check": {"result": "This kind missed most of the marks that were set before it was compared with measurements. Only its levels passed. The figures are HSE06's, mostly for Si, Ge and GaN, and no gate oxide or silicon nitride was checked.", "levels": "Passed in HSE06 and DD-r²SCAN, and missed in the other two. 55 of 57 were found, and missed by 0.13 eV on average (10% of the gap), and by up to 0.67. DD-r²SCAN's missed by 0.13, HISS's by 0.18 and r²SCAN's by 0.28. Differences within a host missed by 0.14 eV, which is 90% of their mean size, though those over 0.2 eV had the right sign in 93% of pairs. The only three in oxides (Ga₂O₃ and ZnO) were all about 0.4 eV too shallow (34 to 71% of their depth). HSE06's gaps of GaN and AlN are 8% too narrow, and the other hybrids' 5 to 16% too wide. Oxides' gaps may be further off.", "relaxation_energies": "Missed. 20 were too large by 0.17 eV on average (53% of the measured mean), as an offset and not a factor, and the other hybrids' were larger still. In GaN about 0.07 eV of that comes from how the measured ones are defined. Changes within a host were good to 28%, and those over 0.1 eV had the right sign in 96% of pairs. Ten phonon energies were 37% too low, largely as they leave out the ions beyond the cell.", "light": "Missed. All 16 energies were too low, by 0.45 eV on average (17%; DD-r²SCAN's missed by 12% and HISS's by 11%) and by up to 1.3 in ZnO, though changes over 0.2 eV within a host all had the right sign. Ten widths in GaN were within 11% on average, but their order was unreliable.", "cross_sections": "Missed badly. 30 of 44 got a value. The 16 that release under three times their relaxation energy were off by a median factor of 10, and by up to 10⁵. The other 14 were off by a median factor of about 6,000, and by up to 10¹⁰ or more, nearly all too low, as were all 7 at attractive centres.", "barriers": "Missed. The cross-sections' own had a value for only 11, which missed by 0.02 eV on average, or as much as their size. Of the 16 classical barriers on the curves, 8 were under 0.1 eV, and the rest were 0.12 to 2.3 eV. So a high barrier or a small cross-section here doesn't show that the real capture is slow."}, "known_error": "A random sample, of 69 levels of 25 defects, was repeated in HSE06 in a cell about twice as large, at one k-point. In gaps over 2 eV the levels moved by 0.3% of the gap on average, the relaxation energies by 1.5% of their mean and the barriers by 5% of theirs. In narrower gaps those were 1.3%, 7% and 27%, the last mostly in a few cases. Cross-sections typically moved under twofold, but at worst by over 10⁵ (in Ge). By the later, fuller set of those repeats, about one in nine distances between the minima, and one in seven Huang–Rhys factors, moved by 10% or more. Searching 26 crossings in all coordinates changed their barriers by about 20% of their mean, and lowered 5 by over 0.1 eV. In a small cell, VASP's HSE06 repeated 172 sums of the two relaxation energies to 0.3% of their mean in the wider gaps, and to 0.5% in the narrower. In one more it ended in another electronic state, and was 55% higher. A barrier that rests on an extended curve is rough. Searching 61 defects again, with three times the random moves, found a lower state at 7 of their 183 stable charges (4%).", "definitions": "Q is the mass-weighted distance along the straight line from the higher charge's minimum (x = 0) to the lower's (x = 1). A charge's relaxation energy is its energy at the other's structure above its own minimum. Its phonon energy is from the cell's curvature along Q about that minimum, and its Huang–Rhys factor counts the phonons in its relaxation. A barrier on the curves is the least classical energy at which the two states meet, with the carrier at its band's edge. Tunnelling or a crossing off the line can make a real activation energy far lower, and a repulsive centre's field adds to it. Marcus's is (released − λ)²/4λ, for the mean relaxation energy λ, where the two are within twofold. A capture is inverted if it releases more than the final charge's relaxation energy. Light's energies are vertical ones, between the level and that band's edge. They're given where they lie in the gap and both charges keep the carrier on the defect, and don't show that it glows. A width is at half height, for a Gaussian. It takes one vibration along the line for all those in the cell, and so is narrower than they would give wherever soft and stiff ones both take part. A cross-section is for direct capture by many phonons alone, into one final structure, and is the coefficient over √(3kT/m), with the density-of-states mass. It leaves out capture through excited or hydrogen-like states, other vibrations, Auger capture and light, so a real one can be far larger. The carrier is taken to be in its band, though many oxides trap holes by themselves. A host's atom between the sites, with an empty site beside it, has sometimes just swung aside by about 1 Å, with its bonds whole. A small v is a vacancy.", "notes_with_values_in_HSE06_unless_they_name_another_method": ["Some of these results are doubtful; see the notes after them."], "band_gap_eV": {"HSE06": 3.14, "DD-r²SCAN": 3.5, "HISS": 3.68, "r²SCAN": 2.61}, "level_above_valence_band_eV": {"HSE06": 0.83, "DD-r²SCAN": 0.96, "HISS": 1.15, "r²SCAN": 0.46}, "distance_between_the_minima_u½Å": {"HSE06": 3.5, "DD-r²SCAN": 3.31, "HISS": 3.55, "r²SCAN": 3.29}, "longest_move_of_an_atom_Å": {"HSE06": 0.35, "DD-r²SCAN": 0.32, "HISS": 0.36, "r²SCAN": 0.32}, "part_of_each_relaxation_energy_from_ions_beyond_the_cell_eV": 0.09, "states": [{"charge": 2, "net_spin_μB": 1, "structure_in_HSE06": "One Ge lies on a 4-fold site of Si, with 3 C at 1.91 to 1.93 Å. Those two atoms are 2.52 Å apart.", "relaxation_energy_eV": {"HSE06": 0.98, "DD-r²SCAN": 0.98, "HISS": 1.11, "r²SCAN": 0.87}, "phonon_energy_meV": {"HSE06": 23, "DD-r²SCAN": 24, "HISS": 24, "r²SCAN": 23}, "Huang_Rhys_factor": {"HSE06": 40.0, "DD-r²SCAN": 38.0, "HISS": 43.0, "r²SCAN": 35.0}}, {"charge": 1, "net_spin_μB": 0, "structure_in_HSE06": "One F lies 0.89 Å from a 4-fold site of C, with 2 Si at 1.79 Å. One Ge lies on a 4-fold site of Si, with 3 C at 1.95 to 2.04 Å. Those two atoms are 2.54 Å apart.", "relaxation_energy_eV": {"HSE06": 0.78, "DD-r²SCAN": 0.79, "HISS": 0.89, "r²SCAN": 0.7}, "phonon_energy_meV": {"HSE06": 28, "DD-r²SCAN": 29, "HISS": 29, "r²SCAN": 27}, "Huang_Rhys_factor": {"HSE06": 25.0, "DD-r²SCAN": 25.0, "HISS": 28.0, "r²SCAN": 23.0}}], "electron_capture": {"reaction": "F_C–Ge_Si(+2) + e⁻ → F_C–Ge_Si(+1)", "centre": "attractive", "energy_released_eV": {"HSE06": 2.31, "DD-r²SCAN": 2.54, "HISS": 2.53, "r²SCAN": 2.15}, "barrier_on_the_curves_eV": {"HSE06": "not found, as the level stops moving", "DD-r²SCAN": "not found, as the level stops moving", "HISS": "not found, as the level stops moving", "r²SCAN": "not found, as the level stops moving"}, "Marcus's_barrier_eV": {"HSE06": 0.59, "DD-r²SCAN": 0.78, "HISS": 0.59, "r²SCAN": 0.59}, "emitted_light_eV": {"HSE06": 1.54, "DD-r²SCAN": 1.75, "HISS": 1.64, "r²SCAN": 1.44}, "its_width_at_0_K_eV": {"HSE06": 0.32, "DD-r²SCAN": 0.33, "HISS": 0.33, "r²SCAN": 0.32}, "absorbed_light_that_frees_the_carrier_eV": {"HISS": 3.64}, "no_cross_section": "The curves give none."}, "hole_capture": {"reaction": "F_C–Ge_Si(+1) + h⁺ → F_C–Ge_Si(+2)", "centre": "repulsive", "energy_released_eV": {"HSE06": 0.83, "DD-r²SCAN": 0.96, "HISS": 1.15, "r²SCAN": 0.46}, "barrier_on_the_curves_eV": {"HSE06": 0.01, "DD-r²SCAN": 0.0, "HISS": 0.0, "r²SCAN": 0.05}, "Marcus's_barrier_eV": {"HSE06": 0.0, "DD-r²SCAN": 0.0, "HISS": 0.01, "r²SCAN": 0.03}, "absorbed_light_that_frees_the_carrier_eV": {"HSE06": 1.6, "DD-r²SCAN": 1.75, "HISS": 2.04, "r²SCAN": 1.16}, "direct_multiphonon_cross_section_at_300_K_cm²": {"HSE06": 1.2e-17, "DD-r²SCAN": 1.5e-17, "HISS": 1.6e-17, "r²SCAN": 1.7e-18}, "its_range_among_the_hybrids_in_decades": 0.1, "in_HSE06": {"coupling_eV_per_u½Å": 0.013, "coupling_taken_at": "F_C–Ge_Si(+2)", "Sommerfeld_factor_at_300_K": 0.0028, "coefficient_at_300_K_cm³_per_s": 1.1e-10, "cross_section_cm²": {"150 K": 2.5e-18, "450 K": 2.4e-17}, "its_activation_energy_near_300_K_eV": 0.05}}, "agreement_between_methods": {"the_level_lies": {"in the gap's lower half": "HSE06, DD-r²SCAN, HISS and r²SCAN"}, "the_electron's_capture_is": {"inverted": "HSE06, DD-r²SCAN, HISS and r²SCAN"}, "the_hole's_capture_is": {"not inverted": "HSE06, DD-r²SCAN and r²SCAN", "inverted": "HISS"}, "range_of_λ_among_the_hybrids_as_percent_of_its_mean": 13}, "atoms_in_HSE06": {"orbital_that_takes_the_carrier": "By Löwdin's projections at x = 0.5 and one k-point, which can make like atoms differ, it has 32% on Ge1 (mostly p) and 22% on Si3 (mostly p), and 5% on the half of the atoms that is furthest from the defect.", "columns": "atom | place at x = 0, in Å from the defect's middle | move to x = 1, in Å | moments at x = 0 and 1, in μB | Bader charges likewise", "nearest_atoms": ["F1 | -1.08 -0.41 -0.51 | -0.20 0.18 -0.23 | 0.08 0.00 | -0.99 -1.00", "Ge1 | 1.08 0.41 0.51 | -0.17 -0.24 -0.01 | 0.29 0.00 | 1.30 1.11", "Si1 | -2.38 0.47 0.45 | -0.03 0.03 -0.01 | 0.03 0.00 | 2.90 2.91", "C1 | 2.53 -0.58 -0.24 | 0.01 -0.01 0.01 | 0.04 0.00 | -2.50 -2.55", "C2 | 0.92 0.36 2.42 | 0.01 -0.01 0.02 | 0.04 0.00 | -2.50 -2.55", "Si2 | -0.68 -0.51 -2.39 | -0.03 0.02 -0.04 | 0.03 0.00 | 2.90 2.93", "C3 | 0.89 2.18 -0.23 | -0.03 -0.10 0.02 | 0.02 0.00 | -2.50 -2.51", "Si3 | -0.61 -2.58 0.54 | 0.12 0.27 -0.01 | 0.13 0.00 | 2.64 2.25", "C4 | -2.17 -3.18 -0.21 | 0.06 0.08 0.01 | 0.01 0.00 | -2.84 -2.79", "C5 | 0.93 -3.20 -0.21 | 0.03 -0.01 0.01 | 0.02 0.00 | -2.86 -2.87", "Si4 | 0.91 -5.00 0.43 | 0.01 0.03 0.00 | 0.01 0.00 | 2.85 2.87"]}, "curves_in_HSE06": {"columns": "x | Q in u½Å | the cell's energy in eV above its own minimum, of F_C–Ge_Si(+2) | of F_C–Ge_Si(+1). Brackets mark a point that the curve leaves out, as one charge's electrons are changing their state there or before it, and a dash one that wasn't obtained.", "points": ["-1.70 | -5.94 | 2.617 | (3.806)", "-1.30 | -4.56 | 1.434 | 2.635", "-0.90 | -3.15 | 0.633 | 1.798", "-0.42 | -1.46 | 0.129 | 1.131", "0.00 | 0.00 | 0.000 | 0.688", "0.25 | 0.87 | 0.049 | 0.444", "0.50 | 1.75 | 0.206 | 0.226", "0.75 | 2.62 | 0.486 | 0.064", "1.00 | 3.50 | 0.892 | 0.000", "1.38 | 4.84 | (1.569) | 0.195", "1.65 | 5.79 | – | 0.636", "1.93 | 6.76 | – | 1.441", "2.20 | 7.68 | – | 2.655"]}, "host_crystal": {"primitive_cell_Å": ["3.0779 0.0000 0.0000", "-1.5390 2.6655 0.0000", "0.0000 0.0000 10.0772"], "supercell_matrix": [[0, 4, 0], [2, -1, -1], [-5, -2, 0]], "nearest_image_Å": 12.3, "means_over_directions_in_r²SCAN": {"optical_permittivity": 6.64, "static_permittivity": 10.0, "mean_longitudinal_optical_phonon_meV": 121}, "masses_of_one_band_and_valley_in_HSE06": {"electron": {"density_of_states": 0.35, "harmonic_mean": 0.34}, "hole": {"density_of_states": 1.6, "harmonic_mean": 0.68}}}, "notes_on_the_results": {"notes_with_values_in_HSE06_unless_they_name_another_method": ["F_C–Ge_Si(+2) is never the lowest charge (a negative U), by at least 0.11 eV: +3 and +1 are equal at 0.94 eV from the valence band's edge.", "In HSE06, DD-r²SCAN, HISS and r²SCAN the level stops moving along the line before it reaches the conduction band. An excited state, which an extended curve may follow, or other motions could still take it there, so this doesn't show that electrons are captured slowly."]}, "run_times": ["HSE06 relaxation and search for lower electronic states in our DFT code, 3 runs (160 atoms): 27 to 36 s each on one H100.", "HSE06 in our DFT code: both charges' relaxations, the points of both curves, and the searches for lower electronic states (160 atoms): 198 s on one H100.", "HSE06 relaxation of the perfect supercell, and band edges in the primitive cell, in our DFT code (160 atoms): 17 s on one H200.", "HSE06 electron–phonon couplings with the band edges in our DFT code (160 atoms): 139 s on one H100.", "DD-r²SCAN in our DFT code: both charges' relaxations, the points of both curves, and the searches for lower electronic states (160 atoms): 322 s on one H100.", "DD-r²SCAN relaxation of the perfect supercell, and band edges in the primitive cell, in our DFT code (160 atoms): 17 s on one H200.", "HISS in our DFT code: both charges' relaxations, the points of both curves, and the searches for lower electronic states (160 atoms): 302 s on one H100.", "HISS relaxation of the perfect supercell, and band edges in the primitive cell, in our DFT code (160 atoms): 24 s on one H200.", "r²SCAN in our DFT code: both charges' relaxations, the points of both curves, and the searches for lower electronic states (160 atoms): 1,467 s on 32 vCPUs (AMD EPYC 9755).", "r²SCAN relaxation of the perfect supercell, and band edges in the primitive cell, in our DFT code (160 atoms): 28 s on 32 vCPUs (AMD EPYC)."]}